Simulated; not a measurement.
{"formula": "TlCaGeCl5", "space_group": "C2/c", "property": "electric field gradients and quadrupole couplings", "method": {"name": "r²SCAN+rVV10", "program": "dft", "known_error": "In our tests on 74 crystals, 83 quadrupole couplings of various elements lay typically 10% from the measured ones, and within 25% four times in five, though small ones can be far off."}, "notes": ["The gradients are for atoms at rest. Vzz is the tensor's principal value of largest size. A coupling is the size of eQVzz/h, for the isotope's tabulated quadrupole moment Q (Stone, IAEA, INDC(NDS)-0833, 2021). A site's number counts its element's sites in the structure's order.", "Spin–orbit coupling is left out, which can move the gradients at and beside Tl. In our tests it moved some heavy elements' by next to nothing, and Bi's in Bi₂Se₃ by over half.", "We haven't compared a gradient at Tl with measurement, so the known error doesn't cover it.", "The remaining notes are on the crystal's structure and ground state.", "Without spin–orbit coupling, the gap in r²SCAN+rVV10 of a halide of Tl or Pb is typically about 10% too narrow.", "With spin–orbit coupling a gap in r²SCAN+rVV10 is usually too narrow, so it needn't be nearer the real one than the gap without."], "values": {"sites": {"Tl": {"Vzz_1e21_V_per_m2": 7.34, "asymmetry": 0.08}, "Ca": {"Vzz_1e21_V_per_m2": 2.09, "asymmetry": 0.49, "isotope": "43Ca", "quadrupole_coupling_size_MHz": 2.07, "highest_NQR_line_MHz": 0.432}, "Ge": {"Vzz_1e21_V_per_m2": -5.41, "asymmetry": 0.22, "isotope": "73Ge", "quadrupole_coupling_size_MHz": 25.6, "highest_NQR_line_MHz": 4.26}, "Cl1": {"Vzz_1e21_V_per_m2": -4.76, "asymmetry": 0.62, "Vzz_axis": "at 83° to its shortest bond (to Ca)", "isotope": "35Cl", "quadrupole_coupling_size_MHz": 9.41, "highest_NQR_line_MHz": 4.99}, "Cl2": {"Vzz_1e21_V_per_m2": 12.8, "asymmetry": 0.06, "Vzz_axis": "towards a neighbouring Ge", "isotope": "35Cl", "quadrupole_coupling_size_MHz": 25.3, "highest_NQR_line_MHz": 12.7}, "Cl3": {"Vzz_1e21_V_per_m2": 4.51, "asymmetry": 0.08, "Vzz_axis": "towards a neighbouring Ge", "isotope": "35Cl", "quadrupole_coupling_size_MHz": 8.9, "highest_NQR_line_MHz": 4.46}}}, "structure": {"cell": {"a": 9.734, "b": 10.966, "c": 9.77, "beta": 113.73}, "sites": [["Tl", "4e", 0, 0.0765, 0.25], ["Ca", "4c", 0.25, 0.25, 0], ["Ge", "4e", 0, 0.4912, 0.25], ["Cl", "4e", 0, 0.7947, 0.25], ["Cl", "8f", 0.0297, 0.3411, 0.0871], ["Cl", "8f", 0.2103, 0.018, 0.0798]], "relaxed_in": "r²SCAN+rVV10", "starting_structure": "a calculated one from the Alexandria database"}, "ground_state": {"method": "r²SCAN+rVV10", "program": "dft", "energy_above_hull_meV_per_atom": 78, "magnetic_order": "none"}, "notes_on_the_results": {"notes": ["By Löwdin's projections, Cl1's p orbital along the axis of Vzz holds 1.91 electrons, and the two across it 1.81 each on average; Cl2's p orbital along the axis of Vzz holds 1.63 electrons, and the two across it 1.89 each on average; Cl3's p orbital along the axis of Vzz holds 1.74 electrons, and the two across it 1.85 each on average. These counts move charge from anions to cations, so they compare only between sites with like neighbours, and to about 0.03 electron. In our tests such counts followed large changes of a gradient, but not always those of about 10%."]}, "run_times": {"this_property": ["r²SCAN+rVV10 single point with electric field gradients (16 atoms, 100 k-points): 14 s on 16 vCPUs (Intel Xeon).", "r²SCAN+rVV10 single point (16 atoms, 100 k-points): 18 s on 16 vCPUs (Intel Xeon).", "Together these used 8.5 vCPU-minutes."]}}